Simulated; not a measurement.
{"formula": "RbKAgP", "space_group": "P2_1/m", "property": "effective masses", "method": {"name": "r²SCAN+rVV10 without spin–orbit coupling or phonons, as the bare bands' conductivity masses, averaged over each edge's carriers at 300 K", "program": "The DFT code and BoltzTraP2 26.3.1", "known_error": "We have no test on bands as narrow as its holes', whose masses depend strongly on the functional, and whose real carriers often hop as small polarons, while in our tests the electrons' masses of 12 semiconductors were 8% off HSE06's."}, "notes": ["A carrier's mass is the harmonic mean over directions.", "The distance to the next band is the least at one k-point, among the states within 0.1 eV of the edge.", "Coordinates of k are in the reciprocal axes of the conventional cell.", "The remaining notes are on the crystal's structure and ground state.", "The gap in r²SCAN+rVV10 is typically 20 to 30% too narrow, by our tests."], "values": {"electron_mass_mₑ": 0.4, "electron_masses_by_direction_mₑ": {"along b": 0.2, "at 17° from [10−1]": 0.66, "at 15° from [101]": 0.88}, "electron_density_of_states_mass_mₑ": 0.48, "effective_density_of_conduction_states_at_300_K_per_cm3": 8.3e+18, "conduction_bottom_at": "Γ", "distance_to_the_next_conduction_band_eV": 0.4, "hole_mass_mₑ": 4.5, "hole_masses_by_direction_mₑ": {"at 6° from [101]": 3.2, "along b": 4.0, "at 3° from [10−1]": 9.8}, "hole_density_of_states_mass_mₑ": 7.4, "effective_density_of_valence_states_at_300_K_per_cm3": 5.1e+20, "valence_top_at": "zone-boundary point k = (0.5, 0, −0.5)", "distance_to_the_next_valence_band_eV": 0.16}, "structure": {"cell": {"a": 6.199, "b": 5.944, "c": 6.482, "beta": 104.48}, "sites": [["Rb", "2e", 0.4578, 0.25, 0.813], ["K", "2e", 0.8057, 0.25, 0.4813], ["Ag", "2a", 0, 0, 0], ["P", "2e", 0.2364, 0.25, 0.2605]], "relaxed_in": "r²SCAN+rVV10", "starting_structure": "a calculated one from the Open Quantum Materials Database"}, "ground_state": {"method": "r²SCAN+rVV10", "program": "dft", "energy_above_hull_meV_per_atom": 2, "magnetic_order": "none"}, "notes_on_the_results": {"notes": ["The valence band comes within 0.02 eV of its top at Γ too."]}, "run_times": {"this_property": ["r²SCAN+rVV10 single point with band energies, 5 runs (8 atoms, 36 k-points): from 6 s (bands at 75 k-points) to 17 s (bands at 289 k-points) on 16 vCPUs, summing to 49 s.", "r²SCAN+rVV10 single point with band energies (8 atoms, 36 k-points, bands at 13 k-points): 16 s on 4 vCPUs (Intel Xeon).", "BoltzTraP2, band interpolation and Boltzmann transport (8 atoms, 6 bands, 599 irreducible k-points): 25 s on 4 vCPUs (AMD EPYC).", "Together these used 16 vCPU-minutes."]}}